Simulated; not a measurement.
{"formula": "RbAm2Cl8", "space_group": "C2/m", "property": "band gap", "method": {"name": "HSE06, without phonons or spin–orbit coupling", "program": "dft"}, "notes": ["HSE06 exaggerates a metal's splitting of the spins, and can make a half-metal of one that really has no such gap, or no moments.", "The calculation keeps the crystal's symmetry, so it could miss a gap that needs orbitals or charges to order, or atoms to pair.", "The remaining notes are on the crystal's structure and ground state.", "Nearly all the compounds of Am from which the hull is built are copies of like elements' compounds, so a missing competing phase is likelier than usual.", "A partly filled 5f shell has several states in r²SCAN, and a calculation can end in one that is up to 0.1 eV per atom above the lowest, with another gap and another ranking of the magnetic orders. In our tests against measurement, r²SCAN bound trivalent americium too weakly, by about 0.8 eV for each Am atom, and tetravalent by 0.4. So it can make americium divalent where it really isn't.", "r²SCAN+rVV10 can give a metal moments that are too large, or that the real one lacks, and can choose the wrong order."], "caution": "Some of these results are doubtful; see the notes after them.", "structure": {"cell": {"a": 8.438, "b": 12.694, "c": 5.349, "beta": 100.32}, "sites": [["Rb", "2a", 0, 0, 0], ["Am", "4h", 0, 0.3219, 0.5], ["Cl", "4g", 0, 0.2607, 0], ["Cl", "4i", 0.3979, 0, 0.2164], ["Cl", "8j", 0.1917, 0.1368, 0.5774]], "relaxed_in": "r²SCAN+rVV10", "starting_structure": "a guess, made by putting other elements into another crystal's structure, with its cell estimated from like compounds, by learned potentials and a fit to DFT's volumes"}, "values": {"band_gap_eV": 0.0, "gap_of_one_spin_eV": 5.69}, "ground_state": {"method": "r²SCAN+rVV10", "program": "dft", "energy_above_hull_meV_per_atom": 11, "band_gap_eV": 0.0, "band_gap_with_spin_orbit_eV": 0.0, "magnetic_order": "ferromagnetic"}, "notes_on_the_results": {"notes": ["It is a half-metal in HSE06: the minority spin has a gap of 5.69 eV, with the Fermi level about 0.4 eV above the gap's lower edge.", "In r²SCAN+rVV10 it is a half-metal too.", "The remaining notes are on the crystal's structure and ground state.", "The ground state's moments on americium are the spins alone, without the orbital moments that spin–orbit coupling brings. The real moments on americium, and their order, may be quite different, or they may vanish.", "r²SCAN puts the filled 5f levels of americium too high and the empty ones too low, which can close a gap, and then makes its magnetic order unreliable. Such salts are usually insulators, so the real crystal may well have a gap.", "Spin–orbit coupling takes the ground state's density of states at the Fermi level from 0.62 to 0.78 per eV per atom. So large a change may come from a sharp peak, and is then unreliable."], "on_the_method": {"known_error": "In our tests HSE06 and r²SCAN disagreed on which magnets are half-metals, as on Co₂MnSi and Co₂FeSi, and we have no test of one spin's gap against measurement."}}, "run_times": {"this_property": ["HSE06 single point with band energies (11 atoms, 75 k-points, bands at 14 k-points, spin-polarised): 8.5 min on 16 vCPUs (AMD EPYC).", "HSE06 single point with band energies (11 atoms, 75 k-points, bands at 14 k-points, spin-polarised): 8.0 min on 32 vCPUs (Intel Xeon).", "PBEsol+U single point, 3 runs (11 atoms, 12 k-points, spin-polarised): 12 to 16 s each on 4 vCPUs (Intel Xeon), summing to 42 s.", "PBEsol+U search for the lowest filling of the orbitals (11 atoms, 12 k-points, spin-polarised, light settings): 50 s on 4 vCPUs (Intel Xeon).", "Together these used 6.6 vCPU-hours."]}}